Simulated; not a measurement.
{"formula": "CuZn(SeO3)2", "space_group": "P2_1/c", "property": "band gap", "method": {"name": "HSE06, without phonons or spin–orbit coupling", "program": "dft", "known_error": "In our tests on nine magnetic oxides of copper, HSE06's gap was always wider than the measured one, by 1.4 eV on average."}, "notes": ["The least direct gap is taken within one spin.", "Excitations within a partly filled d shell can absorb light far below this gap.", "Coordinates of k are in the reciprocal axes of the conventional cell.", "The remaining notes are on the crystal's structure and ground state.", "r²SCAN binds monovalent Cu in oxides too weakly against divalent Cu and the metal, by about 0.1 eV for each Cu atom in our test against measurement. So it makes Cu₂O unstable against CuO and Cu, though the real one is stable.", "r²SCAN can choose the wrong magnetic order, or give one to a crystal that really has none."], "caution": "The crystal's structure or ground state is in some doubt; see the notes after the results.", "values": {"band_gap_eV": 3.3, "gap_type": "between opposite spins", "valence_top_at": "zone-boundary point k = (0, 0, 0.5)", "conduction_bottom_at": "Γ", "least_direct_gap_eV": 3.43, "least_direct_gap_at": "Γ", "sizes_of_the_largest_moments_within_atomic_spheres_μB": {"Cu": 0.77}}, "structure": {"cell": {"a": 5.241, "b": 5.951, "c": 8.993, "beta": 123.53}, "sites": [["Cu", "2a", 0, 0, 0], ["Zn", "2d", 0.5, 0, 0.5], ["Se", "4e", 0.2579, 0.039, 0.7549], ["O", "4e", 0.0652, 0.5732, 0.7394], ["O", "4e", 0.1827, 0.1982, 0.5752], ["O", "4e", 0.4683, 0.7031, 0.5742]], "relaxed_in": "r²SCAN", "starting_structure": "a calculated one from the Alexandria database"}, "ground_state": {"method": "r²SCAN", "program": "dft", "energy_above_hull_meV_per_atom": 41, "band_gap_eV": 1.26, "magnetic_order": "ferromagnetic", "kind_of_order_is_decided_in_this_method": false}, "notes_on_the_results": {"notes": ["The valence top is in the majority spin, and the conduction bottom in the other.", "The remaining notes are on the crystal's structure and ground state.", "The magnetic order is undecided, since the lowest states are too close to rank with confidence.", "The gap depends on the order: in r²SCAN and on the same k-points, another state, with opposed spins and no net moment, has a gap that is 0.09 eV wider."]}, "run_times": {"this_property": ["HSE06 single point with band energies (20 atoms, 36 k-points, bands at 9 k-points, spin-polarised): 64 s on 16 vCPUs (AMD EPYC)."]}}